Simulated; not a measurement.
{"formula": "Sr4Cu2O7", "space_group": "P2_1/c", "property": "orbital make-up of the electronic states", "method": {"name": "r²SCAN, with Löwdin's projections of the states", "program": "our DFT code", "known_error": "In our tests on 61 crystals, our DFT code and VASP agreed within 0.05 eV on a centre and 1 point on a share nine times in ten, but another choice of orbitals often changes a share by 10 to 60% of itself, and typically moves a centre by 0.1 eV, or by 0.3 for an early metal's d and 0.7 for a metal's p."}, "notes": ["Our DFT code projects the states on free atoms' orbitals, made orthogonal by Löwdin's method, and our own script averages over energy, so counts and shares are approximate.", "A shell's centre is the mean energy of the middle 80% of its filled states, over all its element's atoms, and its marks are the means around their 10% and 90% points. Its count includes its share of the bonds, so a formally empty shell has one too.", "What a shell has below the lowest energy that is counted, as in the 2s bands of N, O and F, is left out, so its count can be short.", "Energies are from the valence-band top, and states are counted down to −12 eV. A shell may have gaps between its marks, so its centre is a mean and needn't be a level. Weight in a distant band can pull a mark far out, and the centre too.", "The shares of the highest filled and the lowest empty state are means over any states that are degenerate with them. Those within 0.3 eV can differ, since a flatter band nearby can outweigh that state.", "The rest of the states lies in shells that aren't named, such as most elements' outer s, or in no orbital, as between the atoms. Most metals' empty p shells aren't projected on, so their neighbours' counts and shares take in part of that weight.", "The empty d shell of Sr is projected on for the shares, and not for the counts.", "The d shell of Sr is wide enough to take in part of the neighbours' states, so its weight in the filled states can be too high.", "The remaining notes are on the crystal's structure and ground state.", "In our tests on oxides and fluorides of Cu or Ag that is beyond divalent, the gap in r²SCAN was typically 45 to 65% narrower than HSE06's, which may itself be too wide."], "values": {"filled_shells": {"Cu 3d": {"electrons_per_atom": 9.0, "centre_eV": -2.91, "lower_mark_eV": -4.5, "upper_mark_eV": -0.7}, "O 2p": {"electrons_per_atom": 5.2, "centre_eV": -1.83, "lower_mark_eV": -4.4, "upper_mark_eV": -0.4}}, "shares_within_0.3_eV_of_the_valence_band_top_percent": {"O 2p": 83, "Cu 3d": 12, "Sr 4d": 3, "the rest": 2}, "shares_within_0.3_eV_of_the_conduction_band_bottom_percent": {"O 2p": 55, "Cu 3d": 36, "Sr 4d": 3, "the rest": 6}, "shares_of_the_highest_filled_state_percent": {"O 2p": 70, "Cu 3d": 26, "Sr 4d": 1, "the rest": 4}, "shares_of_the_lowest_empty_state_percent": {"O 2p": 52, "Cu 3d": 38, "Sr 4d": 3, "the rest": 7}}, "structure": {"cell": {"a": 6.711, "b": 5.449, "c": 10.74, "beta": 113.7}, "sites": [["Sr", "4e", 0.2876, 0.2247, 0.2051], ["Sr", "4e", 0.2876, 0.7339, 0.4397], ["Cu", "4e", 0.0006, 0.2437, 0.3831], ["O", "2a", 0, 0, 0], ["O", "4e", 0.0007, 0.5066, 0.7749], ["O", "4e", 0.3081, 0.7277, 0.1892], ["O", "4e", 0.3092, 0.2361, 0.4646]], "relaxed_in": "r²SCAN", "starting_structure": "a calculated one from the Materials Project"}, "ground_state": {"method": "r²SCAN", "program": "our DFT code", "energy_above_hull_meV_per_atom": 0, "magnetic_order": "none"}, "run_times": {"this_property": ["Our DFT code, r²SCAN single point with density of states, 2 runs (26 atoms, 60 k-points, 540-point k-mesh for the density of states): 57 to 58 s each on 16 vCPUs (AMD EPYC).", "Of these, the runs added for the analysis of the shells (methods run: r²SCAN) used 15 vCPU-minutes.", "Of these, the runs added for the analysis of the band edges (methods run: r²SCAN) used 15 vCPU-minutes.", "A calculation may also rest on runs that weren't added for it."]}}